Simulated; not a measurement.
{"formula": "NiPd5Cu2", "space_group": "Pbam", "property": "orbital make-up of the electronic states", "method": {"name": "r²SCAN, with Löwdin's projections of the states", "program": "our DFT code", "known_error": "In our tests on 61 crystals, our DFT code and VASP agreed within 0.05 eV on a centre and 1 point on a share nine times in ten, but another choice of orbitals often changes a share by 10 to 60% of itself, and typically moves a centre by 0.1 eV, or by 0.3 for an early metal's d and 0.7 for a metal's p."}, "notes": ["Our DFT code projects the states on free atoms' orbitals, made orthogonal by Löwdin's method, and our own script averages over energy, so counts and shares are approximate.", "A shell's centre is the mean energy of the middle 80% of its filled states, over all its element's atoms, and its marks are the means around their 10% and 90% points. Its count includes its share of the bonds, so a formally empty shell has one too.", "Energies are from the Fermi level, and states are counted down to −12 eV. A shell may have gaps between its marks, so its centre is a mean and needn't be a level. Weight in a distant band can pull a mark far out, and the centre too.", "Densities of states are of both spins, and are converged to about 5%, except beside narrow peaks and in dips. Those at the Fermi level are averaged over about 0.1 eV, so beside a steep edge they take in its tail.", "The rest of the states lies in shells that aren't named, such as most elements' outer s, or in no orbital, as between the atoms. Most metals' empty p shells aren't projected on, so their neighbours' counts and shares take in part of that weight.", "The remaining notes are on the crystal's structure and ground state.", "r²SCAN can give a metal moments that are too large, or that the real one lacks, and can choose the wrong order."], "structure": {"cell": {"a": 5.333, "b": 10.58, "c": 3.883}, "sites": [["Ni", "2a", 0, 0, 0], ["Pd", "2c", 0, 0.5, 0], ["Pd", "4g", 0.0404, 0.2427, 0], ["Pd", "4h", 0.216, 0.8842, 0.5], ["Cu", "4h", 0.2188, 0.6292, 0.5]], "relaxed_in": "r²SCAN", "starting_structure": "a calculated one from the Alexandria database"}, "values": {"filled_shells": {"Ni 3d": {"electrons_per_atom": 8.6, "centre_eV": -2.23, "lower_mark_eV": -4.3, "upper_mark_eV": -0.6}, "Pd 4d": {"electrons_per_atom": 9.4, "centre_eV": -2.66, "lower_mark_eV": -4.7, "upper_mark_eV": -0.6}, "Cu 3d": {"electrons_per_atom": 9.8, "centre_eV": -2.14, "lower_mark_eV": -3.8, "upper_mark_eV": -0.8}}, "states_at_the_fermi_level_per_eV_per_atom": 0.65, "mean_states_per_eV_per_atom_in_ranges_from_the_fermi_level": {"−1.5 to 0 eV": 1.85, "−0.3 to 0 eV": 0.83, "0 to 0.3 eV": 0.45, "0 to 1.5 eV": 0.42}, "shares_at_the_fermi_level_percent": {"Pd 4d": 63, "Ni 3d": 14, "Cu 3d": 7, "the rest": 16}, "states_at_the_fermi_level_per_eV_per_atom_of_its_element": {"Ni 3d": 0.72, "Pd 4d": 0.65, "Cu 3d": 0.18}}, "ground_state": {"method": "r²SCAN", "program": "our DFT code", "energy_above_hull_meV_per_atom": 18, "magnetic_order": "ferromagnetic"}, "notes_on_the_results": {"notes": ["Within 1.5 eV of the Fermi level the density of states, per eV and atom and averaged over about 0.1 eV, is highest (2.45) at −0.65 eV. Within 1.5 eV of the Fermi level it is lowest (0.22) at the upper end of that range."]}, "run_times": {"this_property": ["Our DFT code, r²SCAN single point with density of states (16 atoms, 252 k-points, 1,547-point k-mesh for the density of states, spin-polarised): 1.8 min on 16 vCPUs (AMD EPYC)."]}}